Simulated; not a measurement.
{"formula": "NaCa2Al2(PO4)2(OH)F4·2H2O", "space_group": "P2_1/m", "property": "orbital make-up of the electronic states", "method": {"name": "r²SCAN, with Löwdin's projections of the states", "program": "our DFT code", "known_error": "In our tests on 61 crystals, our DFT code and VASP agreed within 0.05 eV on a centre and 1 point on a share nine times in ten, but another choice of orbitals often changes a share by 10 to 60% of itself, and typically moves a centre by 0.1 eV, or by 0.3 for an early metal's d and 0.7 for a metal's p."}, "notes": ["Our DFT code projects the states on free atoms' orbitals, made orthogonal by Löwdin's method, and our own script averages over energy, so counts and shares are approximate.", "A shell's centre is the mean energy of the middle 80% of its filled states, over all its element's atoms, and its marks are the means around their 10% and 90% points. Its count includes its share of the bonds, so a formally empty shell has one too.", "What a shell has below the lowest energy that is counted, as in the 2s bands of N, O and F, is left out, so its count can be short.", "Energies are from the valence-band top, and states are counted down to −12 eV. A shell may have gaps between its marks, so its centre is a mean and needn't be a level. Weight in a distant band can pull a mark far out, and the centre too.", "The shares of the highest filled and the lowest empty state are means over any states that are degenerate with them. Those within 0.3 eV can differ, since a flatter band nearby can outweigh that state.", "The empty d shell of Ca is projected on for the shares, and not for the counts.", "The d shell of Ca is wide enough to take in part of the neighbours' states, so its weight in the filled states can be too high.", "The remaining notes are on the crystal's structure and ground state.", "The gap in r²SCAN is typically 20 to 30% too narrow, by our tests."], "caution": "Some of these results are doubtful; see the notes after them.", "structure": {"cell": {"a": 5.434, "b": 10.684, "c": 9.465, "beta": 105.44}, "sites": [["Na", "2e", 0.2077, 0.25, 0.1886], ["Ca", "4f", 0.2415, 0.5828, 0.645], ["Al", "4f", 0.2257, 0.5938, 0.2418], ["H", "2e", 0.9642, 0.25, 0.6416], ["H", "4f", 0.1729, 0.5184, 0.9387], ["H", "4f", 0.2268, 0.1214, 0.895], ["P", "2e", 0.3697, 0.25, 0.5448], ["P", "2e", 0.6417, 0.25, 0.0097], ["O", "2e", 0.0816, 0.25, 0.4724], ["O", "2e", 0.3517, 0.25, 0.9741], ["O", "2e", 0.5219, 0.25, 0.4291], ["O", "2e", 0.7646, 0.25, 0.1763], ["O", "2e", 0.8977, 0.25, 0.728], ["O", "4f", 0.1326, 0.0421, 0.8558], ["O", "4f", 0.2612, 0.6337, 0.0565], ["O", "4f", 0.4414, 0.1317, 0.6443], ["F", "4f", 0.1401, 0.5317, 0.4035], ["F", "4f", 0.3396, 0.0587, 0.214]], "relaxed_in": "r²SCAN", "starting_structure": "a measured one from the Crystallography Open Database"}, "values": {"filled_shells": {"Al 3p": {"electrons_per_atom": 0.6, "centre_eV": -4.81, "lower_mark_eV": -7.0, "upper_mark_eV": -2.4}, "H 1s": {"electrons_per_atom": 0.4, "centre_eV": -6.79, "lower_mark_eV": -7.9, "upper_mark_eV": -4.1}, "P 3p": {"electrons_per_atom": 1.1, "centre_eV": -4.68, "lower_mark_eV": -6.2, "upper_mark_eV": -2.5}, "O 2p": {"electrons_per_atom": 5.1, "centre_eV": -2.79, "lower_mark_eV": -6.7, "upper_mark_eV": -0.4}, "F 2p": {"electrons_per_atom": 5.7, "centre_eV": -3.48, "lower_mark_eV": -5.1, "upper_mark_eV": -2.2}}, "shares_within_0.3_eV_of_the_valence_band_top_percent": {"O 2p": 96, "F 2p": 2, "Ca 3d": 1, "the rest": 1}, "shares_within_0.3_eV_of_the_conduction_band_bottom_percent": {"H 1s": 10, "Ca 3d": 6, "O 2p": 2, "Al 3p": 1, "F 2p": 1, "the rest": 80}, "shares_of_the_highest_filled_state_percent": {"O 2p": 98, "the rest": 1}, "shares_of_the_lowest_empty_state_percent": {"H 1s": 10, "Ca 3d": 5, "O 2p": 1, "Al 3p": 1, "the rest": 84}}, "ground_state": {"method": "r²SCAN", "program": "our DFT code", "energy_above_hull_meV_per_atom": 0, "magnetic_order": "none"}, "notes_on_the_results": {"notes": ["The rest of the states lies in shells that aren't named, such as most elements' outer s, or in no orbital, as between the atoms. At the conduction-band bottom it is so large that the named shells are a poor description. Most metals' empty p shells aren't projected on, so their neighbours' counts and shares take in part of that weight."]}, "run_times": {"this_property": ["Our DFT code, r²SCAN single point with density of states, 2 runs (54 atoms, 45 k-points, 396-point k-mesh for the density of states): 1.9 to 2.5 min each on 16 vCPUs (AMD EPYC).", "Of these, the runs added for the analysis of the shells (methods run: r²SCAN) used 41 vCPU-minutes.", "Of these, the runs added for the analysis of the band edges (methods run: r²SCAN) used 31 vCPU-minutes.", "A calculation may also rest on runs that weren't added for it."]}}